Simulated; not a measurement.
{"formula": "ZnGaAsS", "space_group": "R3m", "property": "dielectric response", "method": {"name": "r²SCAN perturbation theory, at 0 K", "program": "dft", "known_error": "In our tests against measurements, in r²SCAN, electronic permittivities of main-group and closed-shell compounds were typically 4% too high (65 crystals), and static ones under 20 were 4% off (85, mostly measured at room temperature)."}, "notes": ["In our tests on crystals that have gaps under 1.5 eV and no Pb or Bi, the electronic permittivity was up to 40% off.", "The indices and the reflectance, at normal incidence, hold well below the gap and above the vibrations, and the polarisability is by Clausius and Mossotti's relation. A single permittivity is a mean over directions, and the single index and the reflectance follow from the mean electronic permittivity. The principal indices are listed lowest first, and the birefringence is their spread.", "Tensors have x along a and y in the plane of a and b, and a Born tensor is that of the atom at its site's listed position, with a row for each direction of the field.", "The listed frequencies are harmonic, at Γ and transverse, with each degenerate set given once. Stability away from Γ wasn't calculated.", "The static permittivity is for a cell that keeps its shape, so it leaves out any part from a piezoelectric strain.", "The remaining notes are on the crystal's structure and ground state.", "The gap in r²SCAN is typically 20 to 30% too narrow, by our tests."], "caution": "Some of these results are doubtful; see the notes after them.", "values": {"static_permittivity": 11.0, "electronic_permittivity": 7.95, "ionic_permittivity": 3.02, "refractive_index": 2.82, "principal_refractive_indices": [2.738, 2.86, 2.86], "birefringence": 0.123, "reflectance_below_the_gap": 0.227, "electronic_polarisability_Å3_per_formula_unit": 14.2, "static_permittivity_tensor": [[11.1, 0, 0], [0, 11.1, 0], [0, 0, 10.7]], "electronic_permittivity_tensor": [[8.18, 0, 0], [0, 8.18, 0], [0, 0, 7.49]], "born_charges_e": [{"site": "Zn", "mean": 2.02, "tensor": [[1.95, 0, 0], [0, 1.95, 0], [0, 0, 2.16]]}, {"site": "Ga", "mean": 2.25, "tensor": [[2.26, 0, 0], [0, 2.26, 0], [0, 0, 2.23]]}, {"site": "As", "mean": -1.88, "tensor": [[-2.06, 0, 0], [0, -2.06, 0], [0, 0, -1.51]]}, {"site": "S", "mean": -2.38, "tensor": [[-2.14, 0, 0], [0, -2.14, 0], [0, 0, -2.88]]}], "infrared_active_frequencies_cm-1": [68, 202, 241, 246, 282, 308], "permittivity_that_each_adds": [0.02, 0.12, 1.27, 0.32, 0.67, 0.62], "other_optical_frequencies_cm-1": [], "highest_polar_longitudinal_frequency_cm-1": 350}, "structure": {"cell": {"a": 3.922, "c": 19.163}, "sites": [["Zn", "3a", 0, 0, 0], ["Ga", "3a", 0, 0, 0.4974], ["As", "3a", 0, 0, 0.8732], ["S", "3a", 0, 0, 0.3748]], "relaxed_in": "r²SCAN", "starting_structure": "a calculated one, made by putting other elements into a structure from the Materials Project or the Crystallography Open Database and relaxing it with the learned potential PET-OMat"}, "ground_state": {"method": "r²SCAN", "program": "dft", "energy_above_hull_meV_per_atom": 40, "magnetic_order": "none"}, "notes_on_the_results": {"notes": ["The k-mesh may be coarse for the vibrations. It wasn't refined further, since a small error in their forces would change the static permittivity by under 4%.", "The least direct gap is only 1.49 eV in r²SCAN, whose gaps are usually too narrow, so the electronic permittivity and the figures that follow from it may be too large. In our tests r²SCAN's ε∞ was 7% above measurement in GaAs, but 29% in Cu₂O, whose band edge has d states.", "Of the 3.02 that the ions add to the mean permittivity, 1.27 comes from the vibration at 241 cm⁻¹ (kinetic energy 74% S and 26% Zn), 0.67 from that at 282 cm⁻¹ (51% Ga and 49% As) and 0.62 from that at 308 cm⁻¹ (79% S and 19% Ga). The lowest vibration that adds 0.1 or more is at 202 cm⁻¹ (56% Zn and 37% Ga), and adds 0.12. The polar vibrations' mean frequency, weighted by what each adds and taken over inverse squares, is 258 cm⁻¹. That leaves out those under 202 cm⁻¹, which together add only 0.02.", "The lowest optical vibration's kinetic energy is 47% Zn, 20% Ga, 20% As and 13% S, and the highest one's 79% S and 19% Ga."]}, "run_times": {"this_property": ["r²SCAN DFPT Γ-point phonons, permittivity and Born charges with their ground state (4 atoms, 256 k-points, 864-point k-mesh for the density and further k-points of its own for the field's response): 91 s on 4 vCPUs (AMD EPYC)."]}}